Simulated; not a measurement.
{"material": "amorphous SiO₂/largely crystalline HfO₂ with an oxide layer of 50% Mg and 50% V, at 3.6×10¹⁴ cations/cm²", "family": "thinner and thicker dipole layers between amorphous silica and largely crystalline hafnia", "design": {"dopant": "V", "codopant": "Mg", "share": 50, "cations": 4}, "added_cations_1e14_per_cm2": {"Mg": 1.81, "V": 1.81}, "method": "Learned potentials made this structure. NEP89 quenched the two films, and PET-MAD relaxed them, and then, with every mass set to 25 u, melted the middle of the stack at 5000 K, held it at 3200 K for 4.5 ps, cooled it to 1400 K in 9 ps and then to 100 K, and relaxed it. r²SCAN at 500 eV (PAW, Γ point, dipole correction) then relaxed it for up to 12 steps, towards 0.12 eV/Å. Atoms tagged 0 stayed where the potentials put them, and those tagged 2 moved as one body. The undoped stacks' and crystalline oxides' values were calculated beforehand in the DFT code, with the same PAW files. A threshold shift is the vacuum step of a blank, which is the same stack with a layer of HfO₂, less this stack's. The blank's layer has as many cations as this one. What HSE06 adds to the blank is taken from a blank with eight. No cell was tested for whether bonds still join the silica to the hafnia.", "check_against_measurements": "At this dose the method failed its check. With La, Al and Y, mean shifts from the blank were 0.165 V off, where predicting no shift gives 0.166, though the three came out in the measured order. From the stack with no layer, which wasn't the check's zero, they were 0.05 V off. The measured values were interpolated or scaled from other doses, and the other elements and quantities are unchecked at this one. Measured with Mg alone, in other stacks: −0.2 V (Ritzenthaler et al., ICICDT 2015) and −0.5 V (Sato et al., VLSI Symposium 2008), both at unknown doses. No measured shift was compared for V.", "limits": "There is no silicon channel, gate metal or fixed charge, and the layer was put at the interface by hand. The potentials have no explicit long-range electrostatics. PET-MAD's energies favour large dipoles more than r²SCAN's do, so it probably exaggerates differences between layers. The slab's free faces can set its gap. The melt's height is fixed by an assumed volume for each oxide, which the added thickness mostly repeats.", "note": "This is one small glass. Its step scatters from glass to glass by 0.6 to 1.2 V, depending on the layer, so only the mean of many is a prediction. A state's shares are as the DFT code divides it among the atoms, and another division would give other shares.", "zero_of_the_shifts": "The blank only adds HfO₂ to HfO₂, which should shift nothing, yet its vacuum step lies 0.21 ± 0.05 V from that of the stack with no layer, for an unknown cause. So the zero of these shifts is unsure by about that much, and those from the blank were mostly more negative than the measured ones. This layer's mean shift is negative from the blank and positive from the stack with no layer, so the calculation doesn't show which way it moves a threshold.", "threshold_shift_of_all_cells_V": {"mean": -0.188, "standard_error": 0.069, "cells": 125, "mean_from_the_stack_with_no_layer": 0.022}, "r2SCAN": {"vacuum_step_hafnia_less_silica_eV": -1.105, "slab_gap_eV": 2.28, "highest_filled_state_shares": {"O": 0.93, "Si": 0.0, "Hf": 0.05, "Mg": 0.01, "V": 0.01}, "lowest_empty_state_shares": {"O": 0.27, "Si": 0.0, "Hf": 0.04, "Mg": 0.0, "V": 0.69}, "threshold_shift_V": -0.508, "largest_force_left_eV_per_angstrom": 0.103, "dopants": {"Mg": {"effective_coordination_number": 3.66, "oxygen_bond_angstrom": 2.014, "share_of_its_oxygens_on_Si": 0.38, "share_of_its_oxygens_on_Hf": 0.62}, "V": {"effective_coordination_number": 3.92, "oxygen_bond_angstrom": 1.738, "share_of_its_oxygens_on_Si": 0.11, "share_of_its_oxygens_on_Hf": 0.78}}, "Si_O_Si_bridges": 45, "oxygens_on_one_Si": 6, "O_O_bonds": 0}, "structure_from_the_learned_potentials": {"cell_angstrom": [10.5, 10.5, 28.0], "elements": "O O O O O O Si O O O O Si O Si O O O O O O Si Si O O O Si O O Si Si O O Si O O O Si Si O O O Si O Si O Si O O O O O Si Si Si O O Si Si O Si O Si O Si O O O Si O O O Si O Hf Hf O O Hf O Hf Hf O O Hf O O Hf O O O O O Hf Hf Hf O O O O O O Hf O Hf O O O Hf O Hf O Hf Hf Hf O O Hf O O O O O O Hf O O O O O O O O Hf O O O Hf Hf O O Hf Hf O O Mg V O V O O O O O O Mg", "tags": "01110010100100101010101110010100001011001011010001100111001001001101110112221122112222222111111122212222122211122111112121111222112112212122211111111111111", "positions_angstrom": [[5.513, 0.102, 5.634], [9.805, 0.59, 9.938], [10.459, 6.821, 12.473], [6.294, 7.034, 10.289], [1.048, 9.253, 6.398], [4.401, 6.578, 8.522], [4.337, 3.327, 9.744], [0.268, 1.223, 5.593], [5.301, 0.236, 12.483], [9.171, 1.807, 7.579], [7.974, 6.078, 5.465], [5.701, 1.191, 11.241], [6.774, 4.021, 6.443], [9.333, 6.546, 8.207], [3.641, 9.481, 14.333], [2.059, 8.61, 8.712], [9.662, 9.214, 11.697], [5.366, 3.629, 8.525], [9.019, 6.581, 9.814], [2.837, 3.448, 9.085], [5.11, 7.709, 9.449], [8.251, 4.642, 6.244], [4.79, 4.326, 11.015], [4.435, 1.544, 14.595], [6.587, 2.463, 11.763], [6.03, 10.327, 8.648], [4.247, 4.987, 6.48], [6.452, 0.264, 10.14], [10.263, 1.562, 8.732], [2.44, 8.641, 10.27], [8.074, 7.434, 7.652], [4.642, 2.486, 6.226], [9.298, 1.867, 5.959], [9.106, 3.44, 5.522], [0.252, 1.036, 12.373], [2.879, 0.58, 6.133], [4.064, 0.306, 13.542], [1.267, 6.148, 11.807], [4.71, 0.629, 8.108], [7.489, 8.835, 5.538], [1.648, 2.528, 14.17], [4.408, 0.924, 6.518], [2.1, 7.347, 11.143], [1.618, 1.857, 12.716], [7.22, 0.104, 7.595], [6.239, 4.062, 11.847], [5.75, 8.758, 8.411], [9.016, 5.047, 7.633], [2.831, 7.26, 6.577], [5.974, 4.602, 13.336], [1.572, 9.885, 10.82], [1.318, 0.357, 6.514], [1.547, 7.996, 7.304], [1.507, 3.62, 10.101], [2.056, 5.448, 13.024], [1.079, 5.126, 10.535], [7.268, 7.373, 6.219], [4.265, 6.544, 6.901], [7.982, 7.257, 12.18], [5.257, 3.793, 6.912], [1.049, 0.831, 8.051], [7.709, 6.442, 10.807], [5.643, 7.14, 6.258], [7.098, 10.354, 5.983], [4.455, 1.87, 10.451], [4.077, 8.605, 10.352], [0.276, 7.023, 7.587], [0.082, 10.425, 11.199], [7.451, 4.868, 11.12], [0.244, 2.977, 9.348], [8.124, 0.929, 5.321], [9.347, 7.971, 12.677], [5.623, 0.838, 17.321], [0.433, 1.886, 22.248], [0.434, 7.14, 22.246], [5.686, 3.039, 22.67], [4.788, 3.376, 16.588], [4.019, 3.87, 18.455], [9.187, 8.29, 22.671], [9.184, 9.725, 21.142], [0.358, 7.275, 18.519], [2.148, 10.083, 19.073], [2.178, 8.288, 22.672], [7.433, 7.142, 22.251], [7.433, 0.636, 20.662], [3.933, 0.636, 20.66], [2.184, 4.474, 21.15], [5.684, 8.29, 22.679], [9.184, 5.848, 22.62], [5.843, 4.344, 19.072], [9.17, 8.578, 14.174], [3.436, 4.476, 15.024], [2.868, 2.441, 15.813], [2.444, 8.881, 15.849], [7.417, 5.505, 18.393], [9.762, 5.141, 14.721], [7.437, 3.362, 20.855], [3.934, 5.887, 20.664], [0.437, 5.879, 20.667], [6.624, 5.422, 16.44], [0.435, 3.353, 20.857], [3.933, 7.138, 22.251], [5.681, 0.598, 22.616], [2.182, 9.723, 21.141], [2.228, 7.266, 19.118], [0.434, 8.603, 20.848], [2.186, 5.846, 22.621], [5.685, 4.479, 21.145], [4.756, 6.559, 14.869], [3.934, 0.233, 18.226], [2.365, 0.44, 16.451], [5.683, 9.727, 21.147], [9.187, 4.477, 21.149], [7.418, 8.734, 18.513], [6.151, 7.092, 18.647], [7.59, 3.044, 15.77], [0.378, 0.114, 18.163], [5.464, 9.44, 19.09], [2.182, 3.035, 22.678], [2.173, 4.38, 19.096], [3.934, 3.361, 20.86], [9.091, 4.464, 18.965], [3.815, 8.754, 17.276], [4.123, 7.533, 18.854], [0.062, 2.002, 18.066], [9.182, 0.596, 22.615], [3.934, 8.61, 20.862], [0.433, 0.629, 20.663], [4.041, 5.81, 17.497], [7.566, 8.874, 16.561], [7.432, 5.888, 20.667], [9.226, 9.695, 18.987], [6.212, 1.788, 15.732], [9.184, 3.038, 22.675], [5.682, 5.848, 22.619], [9.657, 0.046, 16.237], [7.434, 1.892, 22.244], [0.423, 3.894, 18.231], [7.433, 8.61, 20.86], [2.182, 0.593, 22.613], [3.933, 1.888, 22.246], [1.109, 5.309, 15.114], [8.703, 7.14, 18.513], [1.477, 3.716, 16.483], [7.892, 4.703, 14.91], [8.494, 9.734, 15.386], [7.352, 0.334, 14.786], [4.828, 5.362, 15.973], [3.236, 2.113, 18.077], [0.403, 5.791, 17.281], [1.771, 7.172, 15.229], [2.824, 0.798, 12.662], [1.871, 2.888, 11.492], [0.768, 8.732, 17.229], [4.011, 5.282, 13.326]]}, "structure_after_r2SCAN": {"cell_angstrom": [10.5, 10.5, 28.0], "elements": "O O O O O O Si O O O O Si O Si O O O O O O Si Si O O O Si O O Si Si O O Si O O O Si Si O O O Si O Si O Si O O O O O Si Si Si O O Si Si O Si O Si O Si O O O Si O O O Si O Hf Hf O O Hf O Hf Hf O O Hf O O Hf O O O O O Hf Hf Hf O O O O O O Hf O Hf O O O Hf O Hf O Hf Hf Hf O O Hf O O O O O O Hf O O O O O O O O Hf O O O Hf Hf O O Hf Hf O O Mg V O V O O O O O O Mg", "tags": "01110010100100101010101110010100001011001011010001100111001001001101110112221122112222222111111122212222122211122111112121111222112112212122211111111111111", "positions_angstrom": [[5.513, 0.102, 5.634], [9.834, 0.601, 9.956], [10.543, 6.781, 12.408], [6.301, 7.018, 10.294], [1.048, 9.253, 6.398], [4.401, 6.578, 8.522], [4.342, 3.311, 9.745], [0.268, 1.223, 5.593], [5.372, 0.147, 12.384], [9.171, 1.807, 7.579], [7.974, 6.078, 5.465], [5.753, 1.153, 11.192], [6.774, 4.021, 6.443], [9.333, 6.546, 8.207], [3.714, 9.316, 14.131], [2.059, 8.61, 8.712], [9.644, 9.149, 11.614], [5.366, 3.629, 8.525], [9.031, 6.588, 9.806], [2.837, 3.448, 9.085], [5.125, 7.706, 9.446], [8.251, 4.642, 6.244], [4.83, 4.273, 11.063], [4.566, 1.361, 14.519], [6.683, 2.396, 11.682], [6.03, 10.327, 8.648], [4.247, 4.987, 6.48], [6.524, 0.246, 10.105], [10.263, 1.562, 8.732], [2.468, 8.617, 10.261], [8.074, 7.434, 7.652], [4.642, 2.486, 6.226], [9.298, 1.867, 5.959], [9.106, 3.44, 5.522], [0.288, 0.929, 12.413], [2.879, 0.58, 6.133], [4.137, 0.188, 13.435], [1.335, 6.093, 11.746], [4.71, 0.629, 8.108], [7.489, 8.835, 5.538], [1.713, 2.493, 14.115], [4.408, 0.924, 6.518], [2.186, 7.278, 11.08], [1.651, 1.784, 12.683], [7.22, 0.104, 7.595], [6.344, 3.984, 11.807], [5.75, 8.758, 8.411], [9.016, 5.047, 7.633], [2.831, 7.26, 6.577], [6.158, 4.458, 13.323], [1.578, 9.826, 10.84], [1.318, 0.357, 6.514], [1.547, 7.996, 7.304], [1.496, 3.587, 10.073], [2.154, 5.344, 12.905], [1.083, 5.094, 10.48], [7.268, 7.373, 6.219], [4.265, 6.544, 6.901], [8.029, 7.158, 12.179], [5.257, 3.793, 6.912], [1.049, 0.831, 8.051], [7.722, 6.409, 10.779], [5.643, 7.14, 6.258], [7.098, 10.354, 5.983], [4.497, 1.849, 10.429], [4.103, 8.622, 10.338], [0.276, 7.023, 7.587], [0.088, 10.374, 11.198], [7.483, 4.821, 11.016], [0.228, 2.994, 9.299], [8.124, 0.929, 5.321], [9.405, 7.897, 12.606], [5.817, 0.68, 17.211], [0.593, 1.66, 22.071], [0.593, 6.915, 22.069], [5.846, 2.813, 22.493], [4.96, 3.22, 16.408], [4.173, 3.718, 18.266], [9.347, 8.064, 22.494], [9.344, 9.5, 20.965], [0.5, 7.121, 18.328], [2.316, 9.88, 18.898], [2.338, 8.062, 22.495], [7.593, 6.916, 22.074], [7.592, 0.41, 20.485], [4.092, 0.41, 20.482], [2.343, 4.249, 20.972], [5.844, 8.064, 22.502], [9.344, 5.622, 22.443], [5.999, 4.129, 18.894], [9.316, 8.482, 14.108], [3.631, 4.285, 14.808], [3.018, 2.247, 15.707], [2.571, 8.7, 15.683], [7.567, 5.291, 18.209], [9.947, 4.925, 14.567], [7.596, 3.137, 20.678], [4.093, 5.662, 20.487], [0.596, 5.653, 20.49], [6.79, 5.282, 16.258], [0.595, 3.127, 20.68], [4.093, 6.912, 22.074], [5.84, 0.372, 22.439], [2.342, 9.497, 20.964], [2.373, 7.063, 18.93], [0.593, 8.377, 20.671], [2.346, 5.62, 22.444], [5.845, 4.253, 20.968], [4.881, 6.417, 14.679], [4.108, 0.038, 18.066], [2.496, 0.267, 16.301], [5.843, 9.501, 20.97], [9.347, 4.251, 20.971], [7.572, 8.512, 18.367], [6.3, 6.87, 18.507], [7.797, 2.877, 15.733], [0.543, -0.058, 18.015], [5.611, 9.226, 18.913], [2.341, 2.809, 22.5], [2.341, 4.187, 18.944], [4.093, 3.135, 20.683], [9.231, 4.244, 18.802], [3.967, 8.57, 17.083], [4.272, 7.333, 18.653], [0.311, 1.839, 17.87], [9.342, 0.37, 22.438], [4.094, 8.384, 20.685], [0.592, 0.403, 20.486], [4.209, 5.632, 17.287], [7.672, 8.732, 16.424], [7.592, 5.663, 20.49], [9.396, 9.467, 18.823], [6.365, 1.679, 15.653], [9.344, 2.812, 22.498], [5.841, 5.622, 22.442], [9.757, -0.065, 16.138], [7.594, 1.666, 22.067], [0.586, 3.735, 18.099], [7.592, 8.384, 20.683], [2.342, 0.368, 22.436], [4.092, 1.662, 22.068], [1.287, 5.096, 14.978], [8.846, 6.924, 18.335], [1.762, 3.618, 16.417], [8.075, 4.504, 14.785], [8.598, 9.631, 15.281], [7.466, 0.214, 14.646], [4.999, 5.195, 15.749], [3.454, 1.926, 17.908], [0.518, 5.615, 17.124], [1.963, 6.958, 15.12], [2.895, 0.77, 12.606], [1.832, 2.803, 11.436], [0.904, 8.574, 17.036], [4.122, 5.15, 13.129]]}, "run_times": ["melt and quench of 2 cells with the learned potential PET-MAD, 64 runs (155 atoms): 1,816 to 5,618 s each on 4 vCPUs (AMD EPYC, Intel Xeon).", "r²SCAN relaxation, 128 runs (155 atoms): 90 to 798 s each on 16 vCPUs (AMD EPYC, Intel Xeon).", "HSE06 single point, 4 runs (155 atoms): 434 to 780 s each on 16 vCPUs (AMD EPYC)."]}